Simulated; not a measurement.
{"formula": "ZnAl2Te4", "space_group": "I-4", "property": "point defect", "of": {"defect": "In on Zn's site"}, "method": {"name": "HSE06 supercell at one k-point, with the atoms held where r²SCAN+rVV10 left them after a search in PBEsol, and corrected for its size", "program": "VASP 6.6.1, with our DFT code for the band gap and the permittivities, and pydefect 0.10.1 for the correction", "known_error": "Twenty donors' levels were 0.13 eV from measured ones on average, but the eight deeper than 0.1 eV were 0.3 off and the worst 1.2."}, "notes": ["Charges from +1 to −1 were calculated, in a supercell of 56 atoms whose images lie 12.0 Å apart. There, at one mean-value k-point, away from Γ, VASP relaxed twelve defect structures with PBEsol, and then, with r²SCAN+rVV10, the best at each charge that the defect held. A relaxation stops, often at its first step in the second functional, once it is predicted to gain under 4 meV more in the first or 8 meV in the second, and that gain is counted. One that runs out of steps may have up to 50 meV left. The size correction (after Kumagai and Oba) uses a static permittivity of 9.6 to 9.8 by axis.", "Only the nearest neighbours are listed, so longer bonds may be left out.", "The remaining notes are on the crystal's structure and ground state.", "The gap in r²SCAN+rVV10 is typically 20 to 30% too narrow, by our tests.", "With spin–orbit coupling a gap in r²SCAN+rVV10 is usually too narrow, so it needn't be nearer the real one than the gap without."], "caution": "Some of these results are doubtful; see the notes after them.", "structure": {"cell": {"a": 6, "c": 11.829}, "sites": [["Zn", "2a", 0, 0, 0], ["Al", "2b", 0, 0, 0.5], ["Al", "2c", 0, 0.5, 0.25], ["Te", "8g", 0.2349, 0.2617, 0.6328]], "relaxed_in": "r²SCAN+rVV10", "starting_structure": "a calculated one from the Materials Project"}, "values": {"host_band_gap_eV": 2.44, "stable_charges": [1, -1], "further_charges_may_be_stable": true, "transition_levels": [{"charges": "+1/-1", "above_valence_band_eV": 1.86, "below_conduction_band_eV": 0.59}]}, "ground_state": {"method": "r²SCAN+rVV10", "program": "our DFT code", "energy_above_hull_meV_per_atom": 0, "magnetic_order": "none"}, "notes_on_the_results": {"notes": ["VASP then ran HSE06 on three of the defect's structures and on the perfect cell, with the atoms held. Those are the states that were stable in r²SCAN or might become so, and the hybrid hasn't tested any other charge. The valence-band top is the perfect cell's highest level, moved by r²SCAN's step from its k-point to the true top, and the gap of 2.4 eV is HSE06's by our DFT code. These values leave out spin–orbit coupling, which narrows the ground state's gap by 0.27 eV.", "As the Fermi level rises through the gap, the defect's charge goes from +1 to −1. (+1/−1) lies 1.86 eV above the valence-band top and 0.59 eV below the conduction-band bottom. It takes more than one electron at once, but there the charge 0 lies 0.03 eV higher, so near that a negative U isn't shown.", "Counting from the valence-band top, the study from r²SCAN+rVV10's energies, in the same gap, has (+1/−1) at 1.83 eV.", "At a charge of +1, it has 4 Te at 2.79 Å, where Zn had 4 Te at 2.65 Å. At a charge of −1, it has 3 Te at 2.90 to 3.00 Å and 2 Al at 3.16 Å, where Zn had 4 Te at 2.65 Å (of which 1 Te is now 3.88 Å away), and lies 1.6 Å off the site.", "HSE06 often makes so wide a gap too narrow, by a few tenths of an eV or, in the widest, by over 2 eV, so levels may lie further from one edge or both than is given, and one just inside the true gap may be missed."]}, "run_times": {"this_property": ["Our DFT code, r²SCAN single point, 2 runs (7 atoms): 8 s (4×4×4 k-mesh) and 13 s (200 k-points) on 4 vCPUs (AMD EPYC).", "Our DFT code, r²SCAN single point with band energies, 3 runs (7 atoms): from 8 s (5×5×5 k-mesh, bands at 4 k-points) to 15 s (4×4×4 k-mesh, bands at 62 k-points) on 4 vCPUs (AMD EPYC), summing to 37 s.", "Our DFT code, HSE06 single point with band energies (7 atoms, 4×4×4 k-mesh, bands at 2 k-points): 48 s on 16 vCPUs (AMD EPYC).", "Our DFT code, r²SCAN DFPT Γ-point phonons, permittivity and Born charges with their ground state (7 atoms, 75 k-points, 7×7×7 k-mesh for the density and further k-points of its own for the field's response): 44 s on 16 vCPUs (AMD EPYC).", "pydefect, finite-size charge corrections, 13 runs: 2 to 3 s each on 4 vCPUs, summing to 33 s.", "Its runs, timed or not, include those on the perfect crystal, and the semilocal search for the defect's structures."]}}